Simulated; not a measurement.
{"formula": "Ba5(O2)(PO4)3", "space_group": "P6_3/m", "property": "band gap and magnetic moments under pressure", "method": {"name": "r²SCAN, from cells of slightly less and more volume with the shape and atoms relaxed, at 0 K", "program": "dft", "known_error": "In our tests of r²SCAN on nine mostly stiff crystals without moments, the gap's dE/d ln V was on average 1.0 eV from the measured one and its dE/dP 7 meV per GPa, though a soft crystal's error per GPa can be many times that, and those tests say nothing of a magnet's slopes."}, "notes": ["The remaining notes are on the crystal's structure and ground state.", "Where the moments lie on non-metals, the gap in r²SCAN can be far narrower than a hybrid functional's.", "r²SCAN can choose the wrong magnetic order, or give one to a crystal that really has none."], "caution": "The crystal's structure or ground state is in some doubt; see the notes after the results.", "values": {"gap_slope_with_pressure_meV_per_GPa": null, "gap_slope_with_log_volume_eV": null, "least_direct_gap_slope_with_log_volume_eV": null, "log_moment_slope_with_log_volume": null, "hydrostatic_bulk_modulus_GPa": null}, "structure": {"cell": {"a": 10.199, "c": 7.75}, "sites": [["Ba", "4f", "1/3", "2/3", -0.0002], ["Ba", "6h", 0.0176, 0.2584, 0.25], ["P", "6h", 0.4038, 0.3697, 0.25], ["O", "4e", 0, 0, 0.085], ["O", "6h", 0.139, 0.66, 0.25], ["O", "6h", 0.5388, 0.1179, 0.25], ["O", "12i", 0.0827, 0.3503, 0.588]], "relaxed_in": "r²SCAN", "starting_structure": "a guess, made by putting other elements into another crystal's structure, and relaxing or resizing it with learned potentials"}, "ground_state": {"method": "r²SCAN", "program": "dft", "energy_above_hull_meV_per_atom": 0, "band_gap_eV": 0.81, "magnetic_order": "antiferromagnetic"}, "notes_on_the_results": {"notes": ["The atoms move on by up to 0.07 Å once they are relaxed more tightly, even with no strain, so the numbers that follow may be far off, and don't count as results. With 2% less and more volume (steps of 0.02 in ln V), and the shape and atoms relaxed, in the same magnetic order, the pressure changes by +1.47 and −1.32 GPa, which is a bulk modulus of 69.9 GPa. Each 1% of volume changes a by 0.37% and c by 0.25%. The r²SCAN gap changes by −6 meV when squeezed and by +9 meV when stretched, so dE/d ln V is 0.36 eV and dE/dP is −5.2 meV per GPa. The least direct gap changes by −7 meV when squeezed and by +5 meV when stretched, so its dE/d ln V is 0.30 eV and its dE/dP is −4.3 meV per GPa. The moments are too weak for a slope, at 0.048 μB per atom. From the squeezed cell to the stretched one, the integral of the spin density's size is 0.048, 0.048 and 0.048 μB per atom.", "The remaining notes are on the crystal's structure and ground state.", "A distortion to a lower symmetry strains the crystal by up to 0.3% and shifts atoms by up to 0.06 Å, which is averaged out in the structure that is given."]}, "run_times": {"this_property": ["r²SCAN relaxation in a fixed cell, 9 runs (88 atoms, 36 k-points, spin-polarised): from 12 min (6 steps) to 35 min (17 steps) on 16 vCPUs (AMD EPYC), summing to 3.3 h.", "r²SCAN single point, 3 runs (44 atoms, 64 k-points, spin-polarised): 98 s to 1.8 min each on 16 vCPUs, summing to 5.1 min.", "r²SCAN single point with band energies, 3 runs (44 atoms, 64 k-points, bands at 64 k-points, spin-polarised): 2.4 to 2.8 min each on 16 vCPUs, summing to 7.5 min.", "Together these used 56 vCPU-hours."]}}